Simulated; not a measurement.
{"formula": "ScPt2Si2", "space_group": "P4/nmm", "property": "optical response and colour of a metal", "method": {"name": "r²SCAN", "program": "dft", "known_error": "In our tests on 21 metals, its reflectance near 633 nm missed the measured one by 4 percentage points in the median, but by 19 to 28 in copper, TiN and AuAl₂, and in an earlier test by 38 in VN."}, "notes": ["The spectrum is that of independent particles, without local fields or spin–orbit coupling. The free electrons' damping isn't calculated, but taken as 0.1 eV. The transitions between bands are smeared by 0.1 eV, and their lifetimes, which would smooth peaks and dips, are left out.", "A reflectance is a flat surface's at normal incidence, and the colour is that of its mirror reflection in daylight. They and ε are means over polarisations. The film is free-standing and has that mean ε, and the sunlight is AM1.5G. The sphere is far smaller than the wavelength, and a value for a range is a mean over photon energy.", "The lowest plasmon is taken as the first energy at which ε₁ rises through zero with an ε₂ under 2, or under 5 if that zero is sharp. The strongest peak of energy loss can lie far higher. Over 8 eV ε₁ often grazes zero, so the plasmon can be many eV wide, and another zero could have counted. Its energy hasn't been tested against measurement."], "values": {"unscreened_plasma_energy_of_free_electrons_eV": 4.04, "least_unscreened_plasma_energy_over_polarisations_eV": 3.86, "polarisation_of_plasmon_and_onset": "along c", "lowest_plasmon_eV": 19.51, "interband_onset_eV": null, "reflectance_percent": {"450 nm": 47, "550 nm": 46, "633 nm": 48, "650 nm": 48}, "permittivity_at_633_nm": {"ε1": 4.1, "ε2": 17}, "interband_ε2": {"0.5 eV": 35, "0.75 eV": 21, "1 eV": 17, "1.25 eV": 21, "1.5 eV": 18, "2 eV": 16, "3 eV": 14, "5 eV": 7.6}, "colour_CIELAB": {"L*": 74, "a*": 1, "b*": 0, "C*": 1}, "sunlight_absorbed_by_an_opaque_piece_percent": 48, "daylight_through_a_10_nm_film_percent": 29, "width_of_hyperbolic_range_eV": 0.0, "absorption_of_a_small_sphere_in_water_um2_per_um3": {"400 to 700 nm": 14, "700 to 1350 nm": 6.6}, "mean_interband_ε2_from_800_to_2500_nm": 21}, "structure": {"origin_choice": 2, "cell": {"a": 3.913, "c": 10.544}, "sites": [["Sc", "2c", 0.25, 0.25, 0.2349], ["Pt", "2a", 0.75, 0.25, 0], ["Pt", "2c", 0.25, 0.25, 0.6361], ["Si", "2b", 0.75, 0.25, 0.5], ["Si", "2c", 0.25, 0.25, 0.8569]], "relaxed_in": "r²SCAN", "starting_structure": "a calculated one from the Alexandria database"}, "ground_state": {"method": "r²SCAN", "program": "dft", "energy_above_hull_meV_per_atom": 30, "magnetic_order": "none"}, "notes_on_the_results": {"notes": ["The free electrons' plasma energy is 4.04 eV (3.9 across c and 4.4 along c). The plasmon is given for light polarised along c, where the crystal conducts best. That polarisation's ε₁ first rises through zero at 1.02 eV, but with an ε₂ of 26 that is too damped to count as a plasmon. The lowest zero that is sharp, or has little loss, is the plasmon at 19.51 eV.", "For light polarised along c, the ε₂ of the transitions between bands is already over 1 at 0.3 eV, the lowest energy that is looked at, so no onset is given. A clear window, in which it stays under 1 just above the plasmon, is looked for only where the plasmon lies under 5 eV.", "At 633 nm, depending on the polarisation, it reflects 45% across c and 52% along c, a contrast of 7 points.", "The absorption of a small sphere of it in water has no strong, clear peak between 0.5 and 5 eV, but rises to 53 μm² per μm³ by 5 eV. The sphere's plasmon needs ε₁ near −3.5 and a small ε₂.", "From 4.22 eV to 5.36 eV, ε₁ is negative for one polarisation and positive for another, and that is the widest of several such stretches. But to count as hyperbolic it has to be larger in size than ε₂ in both, and no such range is 0.05 eV wide. Within that stretch it comes nearest at 4.96 eV, where ε is 1.5 + 7.5i across c and −1.0 + 7.8i along c."]}, "run_times": {"this_property": ["r²SCAN single point with independent-particle optics (10 atoms, 384 k-points, 192-point k-mesh for the optics, 135 bands, k·p interpolation between the k-points): 60 s on 4 vCPUs (AMD EPYC)."]}}